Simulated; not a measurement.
{"formula": "Sc2Rh5InGe2", "space_group": "P4/mbm", "property": "plasma frequency and Fermi velocity", "method": {"name": "r²SCAN", "program": "The DFT code and BoltzTraP2 26.3.1", "known_error": "In our tests on 28 metals, its plasma frequencies missed the measured ones by 13% in the median and were mostly too high, most of all in the magnets Fe and FeSn, at 1.7 and 2.6 times the measured."}, "notes": ["BoltzTraP2 interpolated the bands from 462 irreducible k-points. The sums over the Fermi surface are at 300 K, without spin–orbit coupling. The plasma frequency is Drude's, unscreened. All electrons are taken to have one mean free path λ, which isn't calculated. Correlations that make electrons heavier are left out."], "caution": "Some of these results are doubtful; see the notes after them.", "structure": {"cell": {"a": 9.507, "c": 3.566}, "sites": [["Sc", "4g", 0.1731, 0.6731, 0], ["Rh", "2c", 0, 0.5, 0.5], ["Rh", "8j", 0.0713, 0.2098, 0.5], ["In", "2a", 0, 0, 0], ["Ge", "4g", 0.3746, 0.8746, 0]], "relaxed_in": "r²SCAN", "starting_structure": "a calculated one from the Alexandria database"}, "values": {"plasma_frequency_eV": 3.04, "rms_fermi_velocity_1e5_m_per_s": 4.14, "resistivity_times_mean_free_path_1e-16_ohm_m2": 24.5, "lowest_plasma_frequency_eV": 1.43, "highest_plasma_frequency_eV": 4.85, "resistivity_times_mean_free_path_along_best_axis_1e-16_ohm_m2": 10.0, "resistivity_times_mean_free_path_along_worst_axis_1e-16_ohm_m2": 87.9}, "ground_state": {"method": "r²SCAN", "program": "dft", "energy_above_hull_meV_per_atom": 61, "magnetic_order": "none"}, "notes_on_the_results": {"notes": ["The plasma frequency is 1.43 eV in the ab plane and 4.85 along c, with a root mean square of 3.04. On their own k-mesh, these sums have 0.33 states per eV and atom at the Fermi level.", "The resistivity times λ is 87.9 × 10⁻¹⁶ Ω m² in the ab plane and 10.0 along c, with a harmonic mean of 24.5.", "Its free electrons move almost only along one direction. Such a metal often opens a gap by a Peierls distortion, which needs a larger cell or less symmetry than the relaxation allows."]}, "run_times": {"this_property": ["r²SCAN single point with band energies, 7 runs (20 atoms, 144 k-points): from 14 s (bands at 80 k-points) to 82 s (bands at 462 k-points) on 16 vCPUs, summing to 5.8 min.", "BoltzTraP2, band interpolation and Boltzmann transport, 4 runs (20 atoms, 13 bands): from 3 s (80 irreducible k-points) to 5 s (462 irreducible k-points) on 4 vCPUs (AMD EPYC), summing to 17 s.", "Together these used 95 vCPU-minutes."]}}